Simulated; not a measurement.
{"material": "P-3m1 PtSe₂(0001) on P2₁/c ZrO₂(110)", "family": "metals on semiconductors and insulators", "design": {"substrate": "ZrO2", "film": "PtSe2", "fit": 1}, "method": "One abrupt interface between two stoichiometric slabs in vacuum, at 0 K, with the film strained to the substrate. Indices are on the axes of each space group's standard setting. Each crystal was relaxed beforehand in r²SCAN+rVV10 in VASP. The learned potential PET-MAD ranked its faces and endings, and with D3 chose the arrangement, and but for magnetic metals and some other magnets set the film's thinning and inner displacements and each slab's far face, which DFT holds as they are. r²SCAN+rVV10 in our DFT code (PAW, 480 eV, dipole correction) relaxed up to 6 Å on each side of the interface, and the same atoms of each slab alone, for up to three pairs of endings. The values are those of the pair with the highest work of separation less the cost of its two cuts, which is the potential's less what the bare slabs gain in DFT. Band edges are those of the unstrained bulk crystals in HSE06, plus any spin–orbit shift from r²SCAN in VASP, lined up by the atoms' potentials in each slab's middle, and followed to the interface along any field there.", "check_against_measurements": {"summary": "The barriers were compared with published measurements on 249 pairs, whatever face was measured and with a pair's two barriers related by its measured gap, and were 0.45 eV off for electrons and 0.53 for holes (root mean square), with the largest misses on wide gaps. Their differences between two substrates under one metal beat predicting none, though for electrons only narrowly without the gaps of over 5 eV, but those between two metals on one substrate didn't: they were 0.44 eV off against 0.38, though 70% of those measured at 0.2 eV or more had the right sign. The works were compared with those of 62 pairs, mostly from liquid drops on ceramics or glass and then raised by 28% (the median by which the solid metals' calculated surface energies exceed their liquids' measured surface tensions), and were 0.76 J/m² too high on average, most of all on nitrides, SiC and diamond, and their differences were worse than predicting none (1.04 against 0.54 J/m²). The dipole is unchecked. Where two metals' barriers were calculated to differ by 0.65 eV or more, the measured difference was typically a third of that, so a ranking of metals is the calculation's, and may not hold in real contacts. The 25 electron barriers that were calculated at 0.6 eV or less, with 1.5 eV or more for holes, were 0.5 eV too low on average. About a fifth of the library was added after this comparison: most of its magnets, ordered alloys and semimetals, every crystal of over 24 atoms, and those with Pr, Nd or a noble gas. Eleven electron barriers with those metals, seven of them Cr's, were then 0.77 eV off, or 0.43 without Cr on BN, which was 2.2 eV too low. Three more were stopped unfinished.", "properties": {"electron barrier": {"bar": "missed, with an error in a change of substrate of 0.63 eV, against a bar of 0.40 and 1.31 for predicting no change", "least_change_taken_as_resolved": "0.65 eV"}, "hole barrier": {"bar": "missed, with an error in a change of substrate of 0.80 eV, against a bar of 0.40 and 1.71 for predicting no change", "least_change_taken_as_resolved": "0.8 eV"}}, "failed": {"a barrier's change between two metals on one substrate": "an error of 0.44 eV, against a bar of 0.40 and 0.38 for predicting no change", "work of separation": "an error in a change of 1.04 J/m², against a bar of 0.45 and 0.54 for predicting no change"}}, "known_limit": "Against measurements of liquid metals on crystals with a gap, this method's works of separation did worse than predicting no change. They are those of ideal, clean faces, and can be many times the measured ones, above all on diamond, SiC and nitrides.", "warnings": ["Nothing tests how far the two crystals would react in time, or whether this interface could be grown. Other faces, endings or oxygen contents can give very different values."], "caution": "Some of these results are doubtful; see the notes after them.", "substrate": {"formula": "ZrO2", "space_group": "P2_1/c", "lattice_lengths_A": [5.141, 5.22, 5.318], "face": "(110)", "cells_in_the_ending": 1, "outer_planes_before_relaxing": "ZrO₃, Zr at 0.5 Å, O at 0.8 Å, O at 1.5 Å", "on_the_relaxed_bare_face": "each element's outermost atom lies at a depth of 0.0 Å for O and 0.4 Å for Zr", "hse06_gap_eV": 5.2, "r2scan_rvv10_gap_without_spin_orbit_coupling_eV": 4.13, "spin_orbit_coupling_included": true, "bare_ionisation_energy_eV": 6.92, "bare_electron_affinity_eV": 1.71}, "film": {"formula": "PtSe2", "space_group": "P-3m1", "lattice_lengths_A": [3.73, 3.73, 5.346], "face": "(0001)", "cells_in_the_ending": 1, "outer_planes_before_relaxing": "Se, Pt at 1.3 Å, Se at 2.6 Å", "on_the_relaxed_bare_face": "each element's outermost atom lies at a depth of 0.0 Å for Se and 1.4 Å for Pt", "note": "The lattice lengths are the unstrained crystal's, and the bare levels the strained film's.", "bare_work_function_eV": 4.94}, "fit": "10 cells of PtSe₂(0001) on 3 of ZrO₂(110), with [1-210] along [1-10], in 116.1 Å² and 270 atoms; the film is strained by −1.8% and −1.9% in the plane and +3.0% along its normal", "values": {"electron_barrier_eV": 3.33, "hole_barrier_eV": 1.88, "work_of_separation_J_per_m2": 0.46, "shortest_distance_across_A": 2.85, "interface_dipole_eV": -0.1}, "standard_errors": {"electron_barrier_eV": 0.27, "hole_barrier_eV": 0.27, "interface_dipole_eV": 0.27}, "definitions": {"electron_barrier_eV": "The substrate's conduction edge less the Fermi level.", "hole_barrier_eV": "The Fermi level less the substrate's valence edge.", "work_of_separation_J_per_m2": "The energy to part the interface into two relaxed slabs, with the film still strained.", "shortest_distance_across_A": "The shortest distance between an atom of the substrate and one of the film.", "interface_dipole_eV": "How far joining raises the film's levels against the substrate's, from where a common vacuum level puts them.", "standard_errors": "Rough allowances for tied endings, a field in a slab, charge in r²SCAN's bands or a semimetal's gap on the k-mesh. They aren't statistical, and leave out the method's own error."}, "search": ["the learned potential PET-MAD, with D3's dispersion, relaxed 32 placings, and has a work of separation of 0.56 J/m² for this one", "ZrO₂ ends, before relaxing and in one cell of its face, in ZrO₃, Zr at 0.5 Å, O at 0.8 Å, O at 1.5 Å", "PtSe₂ ends, before relaxing and in one cell of its face, in Se, Pt at 1.3 Å, Se at 2.6 Å"], "other_endings": [], "bonding": "shortest distance across 2.85 Å (Se–O, the film's atom first); contacts within 1.17 times their covalent radii and 0.7 Å of both atoms' shortest: Se–Zr 4.3 per nm² at 3.03–3.25 Å", "structure": {"cell_A": [[-0.831, 7.28, 0.0], [-15.955, 0.0, 0.0], [0.0, 0.0, 46.08]], "symbols": "O O O Zr Zr O O Zr Zr O O O O O O Zr Zr O O Zr Zr O O O O O O Zr Zr O O Zr Zr O O O O O O Zr Zr O O Zr Zr O O O O O O Zr Zr O O Zr Zr O O O O O O Zr Zr O O Zr Zr O O O O O O Zr Zr O O Zr Zr O O O O O O Zr Zr O O Zr Zr O O O O O O Zr Zr O O Zr Zr O O O O O O Zr Zr O O Zr Zr O O O O O O Zr Zr O O Zr Zr O O O O O O Zr Zr O O Zr Zr O O O O O O Zr Zr O O Zr Zr O O O O O O Zr Zr O O Zr Zr O O O O O O Zr Zr O O Zr Zr O O O Se Pt Se Se Pt Se Se Pt Se Se Pt Se Se Pt Se Se Pt Se Se Pt Se Se Pt Se Se Pt Se Se Pt Se Se Pt Se Se Pt Se Se Pt Se Se Pt Se Se Pt Se Se Pt Se Se Pt Se Se Pt Se Se Pt Se Se Pt Se Se Pt Se Se Pt Se Se Pt Se Se Pt Se Se Pt Se Se Pt Se Se Pt Se Se Pt Se Se Pt Se Se Pt Se", "substrate_atoms": 180, "positions_from_the_learned_potential_A": [[-7.86, 4.17, 6.61], [-10.38, 4.27, 6.67], [-7.55, 7.17, 6.74], [-9.2, 2.59, 6.98], [-9.1, 5.93, 7.11], [-9.33, 0.49, 6.95], [-5.56, 2.27, 8.11], [-6.53, 4.09, 8.24], [-5.7, 0.22, 8.39], [-8.2, 2.71, 8.64], [-10.58, 5.82, 8.7], [-7.94, 5.72, 8.82], [-6.9, 0.65, 10.17], [-9.55, 0.74, 10.25], [-6.54, 3.64, 10.34], [-9.19, 6.25, 10.48], [-8.27, 2.4, 10.68], [-9.2, 4.22, 10.92], [-10.94, 5.97, 11.65], [-5.68, 0.51, 11.96], [-10.94, 3.96, 12.15], [-8.28, 6.59, 12.26], [-9.71, 2.19, 12.37], [-7.05, 2.24, 12.42], [-6.91, 4.42, 13.81], [-9.57, 4.47, 13.86], [-5.68, 0.07, 13.97], [-8.34, 2.69, 14.08], [-8.28, 6.15, 14.27], [-8.34, 0.69, 14.58], [-10.11, 2.43, 15.29], [-11.0, 4.26, 15.6], [-10.11, 0.43, 15.79], [-7.45, 3.06, 15.9], [-9.71, 5.93, 16.0], [-7.05, 5.98, 16.06], [-6.08, 0.88, 17.45], [-8.74, 0.94, 17.5], [-10.99, 3.81, 17.61], [-8.34, 6.44, 17.72], [-7.45, 2.61, 17.91], [-8.34, 4.44, 18.22], [-10.08, 6.19, 18.94], [-10.18, 0.72, 19.2], [-10.09, 4.16, 19.39], [-7.41, 6.76, 19.52], [-8.9, 2.39, 19.61], [-6.23, 2.45, 19.68], [-6.03, 4.65, 21.03], [-8.71, 4.61, 21.13], [-10.25, 0.44, 21.24], [-7.46, 2.9, 21.43], [-7.43, 6.32, 21.6], [-7.58, 0.86, 21.75], [-9.16, 2.65, 22.82], [-10.18, 4.49, 22.74], [-9.23, 0.56, 22.91], [-6.46, 3.19, 23.09], [-8.89, 6.15, 23.14], [-6.14, 6.14, 23.21], [-2.54, 4.17, 6.61], [-5.06, 4.27, 6.67], [-2.24, 7.17, 6.74], [-3.88, 2.59, 6.98], [-3.78, 5.93, 7.11], [-4.01, 0.49, 6.95], [-16.2, 2.27, 8.11], [-1.21, 4.09, 8.24], [-0.38, 0.22, 8.39], [-2.88, 2.71, 8.64], [-5.26, 5.82, 8.7], [-2.62, 5.72, 8.82], [-1.58, 0.65, 10.17], [-4.23, 0.74, 10.25], [-1.22, 3.64, 10.34], [-3.87, 6.25, 10.48], [-2.95, 2.4, 10.68], [-3.88, 4.22, 10.92], [-5.62, 5.97, 11.65], [-0.36, 0.51, 11.96], [-5.62, 3.96, 12.15], [-2.96, 6.59, 12.26], [-4.39, 2.19, 12.37], [-1.73, 2.24, 12.42], [-1.59, 4.42, 13.81], [-4.25, 4.47, 13.86], [-0.36, 0.07, 13.97], [-3.02, 2.69, 14.08], [-2.96, 6.15, 14.27], [-3.02, 0.69, 14.58], [-4.79, 2.43, 15.29], [-5.68, 4.26, 15.6], [-4.79, 0.43, 15.79], [-2.13, 3.06, 15.9], [-4.39, 5.93, 16.0], [-1.73, 5.98, 16.06], [-0.76, 0.88, 17.45], [-3.42, 0.94, 17.5], [-5.68, 3.81, 17.61], [-3.02, 6.44, 17.72], [-2.13, 2.61, 17.91], [-3.02, 4.44, 18.22], [-4.76, 6.18, 18.95], [-4.86, 0.72, 19.2], [-4.76, 4.14, 19.4], [-2.11, 6.76, 19.54], [-3.58, 2.38, 19.62], [-0.92, 2.47, 19.71], [-0.7, 4.67, 21.07], [-3.39, 4.56, 21.17], [-4.92, 0.4, 21.26], [-2.12, 2.89, 21.5], [-2.11, 6.31, 21.64], [-2.25, 0.85, 21.83], [-3.82, 2.6, 22.91], [-4.89, 4.42, 22.78], [-3.94, 0.5, 22.95], [-1.13, 3.28, 23.16], [-3.61, 6.09, 23.19], [-0.79, 6.22, 23.27], [-13.17, 4.17, 6.61], [-15.69, 4.27, 6.67], [-12.87, 7.17, 6.74], [-14.52, 2.59, 6.98], [-14.42, 5.93, 7.11], [-14.65, 0.49, 6.95], [-10.88, 2.27, 8.11], [-11.85, 4.09, 8.24], [-11.02, 0.22, 8.39], [-13.52, 2.71, 8.64], [-15.9, 5.82, 8.7], [-13.26, 5.72, 8.82], [-12.22, 0.65, 10.17], [-14.87, 0.74, 10.25], [-11.86, 3.64, 10.34], [-14.51, 6.25, 10.48], [-13.58, 2.4, 10.68], [-14.52, 4.22, 10.92], [-16.26, 5.97, 11.65], [-11.0, 0.51, 11.96], [-16.26, 3.96, 12.15], [-13.6, 6.59, 12.26], [-15.03, 2.19, 12.37], [-12.37, 2.24, 12.42], [-12.23, 4.42, 13.81], [-14.89, 4.47, 13.86], [-10.99, 0.07, 13.97], [-13.65, 2.69, 14.08], [-13.6, 6.15, 14.27], [-13.65, 0.69, 14.58], [-15.43, 2.43, 15.29], [-16.31, 4.26, 15.6], [-15.43, 0.43, 15.79], [-12.77, 3.06, 15.9], [-15.03, 5.93, 16.0], [-12.37, 5.98, 16.06], [-11.4, 0.88, 17.45], [-14.06, 0.94, 17.5], [-16.31, 3.81, 17.61], [-13.65, 6.44, 17.72], [-12.77, 2.61, 17.91], [-13.65, 4.44, 18.22], [-15.4, 6.19, 18.95], [-15.51, 0.72, 19.22], [-15.41, 4.15, 19.41], [-12.75, 6.77, 19.53], [-14.22, 2.39, 19.62], [-11.55, 2.47, 19.69], [-11.34, 4.69, 21.02], [-14.03, 4.6, 21.16], [-15.57, 0.41, 21.26], [-12.77, 2.91, 21.45], [-12.75, 6.33, 21.62], [-12.88, 0.87, 21.79], [-14.45, 2.63, 22.87], [-15.48, 4.47, 22.8], [-14.55, 0.53, 22.94], [-11.77, 3.3, 23.09], [-14.2, 6.13, 23.19], [-11.4, 6.22, 23.21], [-6.21, 1.67, 39.47], [-7.47, 3.37, 38.12], [-8.31, 1.43, 36.8], [-6.22, 1.68, 34.04], [-7.47, 3.38, 32.69], [-8.31, 1.44, 31.35], [-6.23, 1.67, 28.52], [-7.47, 3.38, 27.15], [-8.36, 1.4, 25.84], [-15.87, 2.4, 39.47], [-1.17, 4.1, 38.12], [-2.01, 2.16, 36.8], [-15.87, 2.41, 34.04], [-1.17, 4.11, 32.69], [-2.01, 2.17, 31.35], [-15.87, 2.41, 28.6], [-1.17, 4.12, 27.25], [-2.01, 2.16, 25.89], [-2.86, 0.22, 39.47], [-4.11, 1.92, 38.12], [-5.79, 7.25, 36.8], [-2.86, 0.22, 34.04], [-4.12, 1.92, 32.69], [-5.79, 7.26, 31.35], [-2.85, 0.26, 28.58], [-4.09, 1.97, 27.25], [-4.88, 0.08, 25.88], [-6.63, 5.31, 39.47], [-7.89, 7.01, 38.12], [-8.73, 5.07, 36.8], [-6.63, 5.32, 34.04], [-7.89, 7.02, 32.69], [-8.73, 5.08, 31.35], [-6.66, 5.31, 28.5], [-7.89, 7.01, 27.14], [-8.77, 5.03, 25.86], [-12.51, 0.95, 39.47], [-13.77, 2.64, 38.12], [-14.61, 0.7, 36.8], [-12.51, 0.95, 34.04], [-13.77, 2.65, 32.69], [-14.61, 0.71, 31.35], [-12.52, 0.96, 28.59], [-13.77, 2.66, 27.25], [-14.62, 0.72, 25.93], [-16.28, 6.04, 39.47], [-0.76, 0.46, 38.12], [-2.43, 5.8, 36.8], [-16.29, 6.05, 34.04], [-0.76, 0.47, 32.69], [-2.43, 5.81, 31.35], [-16.31, 6.04, 28.6], [-0.77, 0.47, 27.25], [-2.41, 5.81, 25.9], [-3.27, 3.86, 39.47], [-4.53, 5.56, 38.12], [-5.37, 3.61, 36.8], [-3.27, 3.86, 34.04], [-4.53, 5.56, 32.69], [-5.37, 3.62, 31.35], [-3.27, 3.91, 28.58], [-4.5, 5.6, 27.23], [-5.31, 3.69, 25.88], [-9.99, 6.77, 39.47], [-10.41, 1.19, 38.12], [-12.09, 6.53, 36.8], [-9.99, 6.78, 34.04], [-10.41, 1.2, 32.69], [-12.09, 6.53, 31.35], [-9.92, 6.76, 28.57], [-10.4, 1.18, 27.29], [-12.1, 6.53, 25.96], [-12.93, 4.59, 39.47], [-14.18, 6.28, 38.12], [-15.03, 4.34, 36.8], [-12.93, 4.59, 34.04], [-14.19, 6.29, 32.69], [-15.03, 4.35, 31.35], [-12.94, 4.59, 28.58], [-14.19, 6.3, 27.26], [-15.04, 4.36, 25.92], [-9.57, 3.13, 39.47], [-10.83, 4.83, 38.12], [-11.67, 2.89, 36.8], [-9.57, 3.14, 34.04], [-10.83, 4.84, 32.69], [-11.67, 2.89, 31.35], [-9.51, 3.13, 28.57], [-10.82, 4.82, 27.28], [-11.65, 2.87, 25.94]], "relaxed_positions_A": [[-7.86, 4.17, 6.61], [-10.38, 4.27, 6.67], [-7.55, 7.17, 6.74], [-9.2, 2.59, 6.98], [-9.1, 5.93, 7.11], [-9.33, 0.49, 6.95], [-5.56, 2.27, 8.11], [-6.53, 4.09, 8.24], [-5.7, 0.22, 8.39], [-8.2, 2.71, 8.64], [-10.58, 5.82, 8.7], [-7.94, 5.72, 8.82], [-6.9, 0.65, 10.17], [-9.55, 0.74, 10.25], [-6.54, 3.64, 10.34], [-9.19, 6.25, 10.48], [-8.27, 2.4, 10.68], [-9.2, 4.22, 10.92], [-10.94, 5.97, 11.65], [-5.68, 0.51, 11.96], [-10.94, 3.96, 12.15], [-8.28, 6.59, 12.26], [-9.71, 2.19, 12.37], [-7.05, 2.24, 12.42], [-6.91, 4.42, 13.81], [-9.57, 4.47, 13.86], [-5.68, 0.07, 13.97], [-8.34, 2.69, 14.08], [-8.28, 6.15, 14.27], [-8.34, 0.69, 14.58], [-10.11, 2.43, 15.29], [-11.0, 4.26, 15.6], [-10.11, 0.43, 15.79], [-7.45, 3.06, 15.9], [-9.71, 5.93, 16.0], [-7.05, 5.98, 16.06], [-6.08, 0.88, 17.45], [-8.74, 0.94, 17.5], [-10.99, 3.81, 17.61], [-8.34, 6.44, 17.72], [-7.45, 2.61, 17.91], [-8.34, 4.44, 18.22], [-10.08, 6.19, 18.95], [-10.18, 0.72, 19.2], [-10.09, 4.15, 19.38], [-7.41, 6.75, 19.52], [-8.89, 2.38, 19.62], [-6.22, 2.45, 19.69], [-6.04, 4.65, 21.03], [-8.71, 4.6, 21.13], [-10.27, 0.45, 21.24], [-7.45, 2.9, 21.41], [-7.42, 6.32, 21.59], [-7.59, 0.86, 21.71], [-9.13, 2.66, 22.85], [-10.16, 4.5, 22.72], [-9.22, 0.57, 22.88], [-6.42, 3.16, 23.07], [-8.88, 6.16, 23.15], [-6.12, 6.15, 23.21], [-2.54, 4.17, 6.61], [-5.06, 4.27, 6.67], [-2.24, 7.17, 6.74], [-3.88, 2.59, 6.98], [-3.78, 5.93, 7.11], [-4.01, 0.49, 6.95], [-16.2, 2.27, 8.11], [-1.21, 4.09, 8.24], [-0.38, 0.22, 8.39], [-2.88, 2.71, 8.64], [-5.26, 5.82, 8.7], [-2.62, 5.72, 8.82], [-1.58, 0.65, 10.17], [-4.23, 0.74, 10.25], [-1.22, 3.64, 10.34], [-3.87, 6.25, 10.48], [-2.95, 2.4, 10.68], [-3.88, 4.22, 10.92], [-5.62, 5.97, 11.65], [-0.36, 0.51, 11.96], [-5.62, 3.96, 12.15], [-2.96, 6.59, 12.26], [-4.39, 2.19, 12.37], [-1.73, 2.24, 12.42], [-1.59, 4.42, 13.81], [-4.25, 4.47, 13.86], [-0.36, 0.07, 13.97], [-3.02, 2.69, 14.08], [-2.96, 6.15, 14.27], [-3.02, 0.69, 14.58], [-4.79, 2.43, 15.29], [-5.68, 4.26, 15.6], [-4.79, 0.43, 15.79], [-2.13, 3.06, 15.9], [-4.39, 5.93, 16.0], [-1.73, 5.98, 16.06], [-0.76, 0.88, 17.45], [-3.42, 0.94, 17.5], [-5.68, 3.81, 17.61], [-3.02, 6.44, 17.72], [-2.13, 2.61, 17.91], [-3.02, 4.44, 18.22], [-4.76, 6.18, 18.96], [-4.85, 0.72, 19.2], [-4.76, 4.14, 19.39], [-2.11, 6.75, 19.54], [-3.57, 2.37, 19.63], [-0.91, 2.47, 19.71], [-0.71, 4.67, 21.07], [-3.39, 4.57, 21.18], [-4.94, 0.42, 21.25], [-2.11, 2.88, 21.49], [-2.11, 6.31, 21.64], [-2.26, 0.84, 21.8], [-3.79, 2.61, 22.92], [-4.88, 4.42, 22.77], [-3.94, 0.51, 22.93], [-1.09, 3.24, 23.14], [-3.59, 6.1, 23.2], [-0.78, 6.22, 23.27], [-13.17, 4.17, 6.61], [-15.69, 4.27, 6.67], [-12.87, 7.17, 6.74], [-14.52, 2.59, 6.98], [-14.42, 5.93, 7.11], [-14.65, 0.49, 6.95], [-10.88, 2.27, 8.11], [-11.85, 4.09, 8.24], [-11.02, 0.22, 8.39], [-13.52, 2.71, 8.64], [-15.9, 5.82, 8.7], [-13.26, 5.72, 8.82], [-12.22, 0.65, 10.17], [-14.87, 0.74, 10.25], [-11.86, 3.64, 10.34], [-14.51, 6.25, 10.48], [-13.58, 2.4, 10.68], [-14.52, 4.22, 10.92], [-16.26, 5.97, 11.65], [-11.0, 0.51, 11.96], [-16.26, 3.96, 12.15], [-13.6, 6.59, 12.26], [-15.03, 2.19, 12.37], [-12.37, 2.24, 12.42], [-12.23, 4.42, 13.81], [-14.89, 4.47, 13.86], [-10.99, 0.07, 13.97], [-13.65, 2.69, 14.08], [-13.6, 6.15, 14.27], [-13.65, 0.69, 14.58], [-15.43, 2.43, 15.29], [-16.31, 4.26, 15.6], [-15.43, 0.43, 15.79], [-12.77, 3.06, 15.9], [-15.03, 5.93, 16.0], [-12.37, 5.98, 16.06], [-11.4, 0.88, 17.45], [-14.06, 0.94, 17.5], [-16.31, 3.81, 17.61], [-13.65, 6.44, 17.72], [-12.77, 2.61, 17.91], [-13.65, 4.44, 18.22], [-15.4, 6.18, 18.96], [-15.5, 0.72, 19.21], [-15.41, 4.15, 19.41], [-12.75, 6.76, 19.53], [-14.21, 2.38, 19.63], [-11.55, 2.47, 19.7], [-11.35, 4.69, 21.02], [-14.03, 4.6, 21.16], [-15.58, 0.42, 21.26], [-12.76, 2.9, 21.44], [-12.75, 6.33, 21.61], [-12.9, 0.87, 21.77], [-14.42, 2.64, 22.89], [-15.48, 4.47, 22.79], [-14.55, 0.54, 22.93], [-11.73, 3.28, 23.08], [-14.19, 6.14, 23.2], [-11.39, 6.23, 23.22], [-6.17, 1.68, 39.62], [-7.43, 3.37, 38.28], [-8.27, 1.43, 36.95], [-6.17, 1.68, 34.19], [-7.43, 3.38, 32.85], [-8.27, 1.44, 31.5], [-6.24, 1.67, 28.54], [-7.47, 3.38, 27.17], [-8.35, 1.4, 25.85], [-15.83, 2.4, 39.62], [-1.13, 4.1, 38.28], [-1.97, 2.16, 36.95], [-15.83, 2.41, 34.19], [-1.13, 4.11, 32.85], [-1.97, 2.17, 31.5], [-15.89, 2.41, 28.62], [-1.18, 4.11, 27.26], [-2.02, 2.16, 25.9], [-2.81, 0.22, 39.62], [-4.07, 1.92, 38.28], [-5.74, 7.26, 36.95], [-2.81, 0.23, 34.19], [-4.07, 1.93, 32.85], [-5.74, 7.26, 31.5], [-2.85, 0.26, 28.59], [-4.1, 1.96, 27.27], [-4.89, 0.07, 25.89], [-6.59, 5.32, 39.62], [-7.84, 7.01, 38.28], [-8.68, 5.07, 36.95], [-6.59, 5.32, 34.19], [-7.84, 7.02, 32.85], [-8.69, 5.08, 31.5], [-6.66, 5.31, 28.52], [-7.89, 7.01, 27.16], [-8.76, 5.04, 25.86], [-12.47, 0.95, 39.62], [-13.73, 2.65, 38.28], [-14.57, 0.71, 36.95], [-12.47, 0.96, 34.19], [-13.73, 2.65, 32.85], [-14.57, 0.71, 31.5], [-12.51, 0.95, 28.62], [-13.77, 2.66, 27.28], [-14.61, 0.72, 25.95], [-16.24, 6.04, 39.62], [-0.71, 0.46, 38.28], [-2.39, 5.8, 36.95], [-16.24, 6.05, 34.19], [-0.72, 0.47, 32.85], [-2.39, 5.81, 31.5], [-16.32, 6.04, 28.62], [-0.77, 0.47, 27.27], [-2.42, 5.81, 25.92], [-3.23, 3.86, 39.62], [-4.49, 5.56, 38.28], [-5.33, 3.62, 36.95], [-3.23, 3.87, 34.19], [-4.49, 5.57, 32.85], [-5.33, 3.62, 31.5], [-3.27, 3.91, 28.59], [-4.51, 5.6, 27.25], [-5.32, 3.67, 25.89], [-9.94, 6.77, 39.62], [-10.37, 1.19, 38.28], [-12.04, 6.53, 36.95], [-9.94, 6.78, 34.19], [-10.37, 1.2, 32.85], [-12.04, 6.54, 31.5], [-9.93, 6.75, 28.56], [-10.42, 1.18, 27.29], [-12.13, 6.53, 25.95], [-12.88, 4.59, 39.62], [-14.14, 6.29, 38.28], [-14.98, 4.35, 36.95], [-12.89, 4.59, 34.19], [-14.14, 6.29, 32.85], [-14.98, 4.35, 31.5], [-12.93, 4.59, 28.61], [-14.2, 6.29, 27.29], [-15.03, 4.35, 25.94], [-9.53, 3.13, 39.62], [-10.78, 4.83, 38.28], [-11.63, 2.89, 36.95], [-9.53, 3.14, 34.19], [-10.79, 4.84, 32.85], [-11.63, 2.9, 31.5], [-9.53, 3.14, 28.56], [-10.83, 4.82, 27.27], [-11.68, 2.86, 25.94]], "largest_force_eV_per_A": 0.058}, "notes_on_the_results": {"warnings": ["PtSe₂ has few states at its Fermi level, which its faces, strain or doping can therefore move, and it's calculated without spin–orbit coupling. On this k-mesh its slab shows a gap of 0.53 eV, within which that level is unsure, and the standard errors allow half of it.", "The calculated cell of PtSe₂ differs in shape from its measured one by over 5%, so the fit and the strains may not be the real crystal's."]}, "run_times": ["structure search with the learned potential PET-MAD and D3 (270 atoms): 423 s on 16 vCPUs (AMD EPYC).", "r²SCAN+rVV10 potentials and edges of a bulk crystal in our DFT code (12 atoms): 6 s on 16 vCPUs (AMD EPYC).", "HSE06 band edges of a bulk crystal in our DFT code (12 atoms): 7 s on 16 vCPUs (AMD EPYC).", "r²SCAN+rVV10 relaxation of a slab in our DFT code, 3 runs (90 to 270 atoms): 85 to 1,451 s each on 16 vCPUs (Intel Xeon).", "r²SCAN+rVV10 single point of a slab in our DFT code (270 atoms): 646 s on 60 vCPUs (Intel Xeon).", "r²SCAN+rVV10 single point of a slab in our DFT code, 2 runs (90 to 180 atoms): 168 to 243 s each on 16 vCPUs (Intel Xeon)."]}